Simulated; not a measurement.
{"formula": "Zr3O3N2", "space_group": "Cmcm", "property": "self-trapping of a carrier as a small polaron", "of": {"carrier": "hole"}, "method": {"name": "r²SCAN supercell at one k-point, searched from several distortions in PBEsol, with the carrier's self-interaction avoided by taking its energy from an orbital of the distorted, neutral cell and its forces from a run with a twentieth of it, and corrected for the cell's size", "program": "VASP 6.6.1, with our DFT code for the permittivities, and pydefect 0.10.1 for the correction", "known_error": "In 34 cases in oxides and halides, of which only three were free holes, it agreed with measurement on whether a carrier traps itself."}, "notes": ["The remaining notes are on the crystal's structure and ground state.", "The gap in r²SCAN is typically 20 to 30% too narrow, by our tests."], "caution": "Some of these results are doubtful; see the notes after them.", "structure": {"cell": {"a": 4.048, "b": 10.643, "c": 10.646}, "sites": [["Zr", "4c", 0, 0.1909, 0.25], ["Zr", "8f", 0, 0.1434, 0.5577], ["O", "4c", 0, 0.753, 0.25], ["O", "8f", 0, 0.0436, 0.1156], ["N", "8f", 0, 0.2987, 0.0789]], "relaxed_in": "r²SCAN", "starting_structure": "a calculated one from the Materials Project"}, "values": {"trapping_energy_eV": null}, "ground_state": {"method": "r²SCAN", "program": "our DFT code", "energy_above_hull_meV_per_atom": 7, "magnetic_order": "none"}, "notes_on_the_results": {"notes": ["The supercell has 80 atoms, and its images lie 10.6 Å apart. In that cell, at one mean-value k-point, away from Γ, VASP relaxed six starting distortions with PBEsol, and then with r²SCAN the two lowest that stayed localised. In r²SCAN, at that k-point, the undistorted cell's highest filled orbital is 61% on N, 23% on O and 16% on Zr, counting only what lies within spheres about the atoms. The hole's level is the energy of the highest filled orbital of the distorted, neutral cell.", "The numbers below aren't settled, and the hole may not be trapped at all, since it is spread over many atoms, and bound only by the correction for the cell's size.", "The hole traps itself, and gains 0.16 eV over a free one at the valence-band top. Its level lies 0.63 eV above that edge, and the distortion costs 0.47 eV of that.", "20% of its orbital is on one N, with 20% on another N nearby. The first N's 4 bonds to Zr, of 2.13 to 2.20 Å, lengthen by between 0.00 and 0.06 Å.", "These energies already include pydefect's correction for the cell's small size, mostly for the ions' polarisation beyond it. It lowers the hole's energy by 0.23 eV and deepens its level by 0.45 eV, but those parts depend on the supercell, and only the totals belong to the crystal. The correction uses a high-frequency permittivity of 4.9 to 6.0 by axis, and a static permittivity of 13 to 25 by axis.", "Other starting structures left the hole on a single N (one with 4 Zr neighbours) but with another distortion, 0.09 eV higher (too little to tell which is truly lower). Starting from a distortion around O didn't leave the hole there in PBEsol.", "Hopping barrier: 0.03 eV, too small to resolve, since the hole's energy is about as low at a hop's midpoint as at its ends. The hop that was calculated, between equivalent sites, moves the centre of the pair 2.02 Å, as one N stays and takes a new partner. Tunnelling is left out. In our tests on holes in halides this method's barriers were on average 0.1 eV below measured ones, and at worst 0.3 below, and their order was no guide to the measured order.", "Another form of this crystal is 4 meV per atom lower, so this one may be unstable to a distortion that this supercell can't hold."]}, "run_times": {"this_property": ["Our DFT code, r²SCAN single point (16 atoms, 48 k-points): 5 s on 4 vCPUs (AMD EPYC 9R45).", "Our DFT code, r²SCAN DFPT Γ-point phonons, permittivity and Born charges with their ground state (16 atoms, 48 k-points, further k-points of its own for the field's response): 45 s on 16 vCPUs (AMD EPYC).", "pydefect, finite-size charge corrections, 14 runs: 2 to 6 s each on 4 vCPUs (Intel Xeon), summing to 56 s."]}}